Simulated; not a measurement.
{"formula": "Cu(VO)2(PO4)2", "space_group": "P2_1/c", "property": "Bader charges", "method": {"name": "r²SCAN+U (U = 1 eV on V), with Bader's analysis of the density", "program": "our DFT code", "known_error": "In our tests on over 100 crystals, our DFT code's and VASP's mean charges of an element differed by 0.01 e in the median, and by about 0.3 e at most, in perchlorates, where our DFT code's match a calculation with all the electrons."}, "notes": ["Sites are numbered by element in the order of the structure's list, and are given only where an element's atoms differ by 0.05 e or more.", "A Bader charge is not an oxidation state: in a salt it's usually smaller, and in an alloy it also counts how the atoms share the space.", "Our own script averages the atoms' charges, and gives any maximum of the density on a bond between two like atoms of a non-metal or metalloid to those atoms.", "The remaining notes are on the crystal's structure and ground state.", "r²SCAN+U can choose the wrong magnetic order, or give one to a crystal that really has none."], "caution": "The crystal's structure or ground state is in some doubt; see the notes after the results.", "values": {"mean_charges_e": {"Cu": 1.32, "V": 2.23, "P": 3.9, "O": -1.36}, "charges_of_unlike_sites_e": {"O1": -1.44, "O2": -0.96, "O3": -1.48, "O4": -1.47, "O5": -1.44}, "mean_basin_volumes_Å3": {"Cu": 9.1, "V": 7.3, "P": 2.8, "O": 14.2}}, "structure": {"cell": {"a": 6.293, "b": 7.111, "c": 7.645, "beta": 92.23}, "sites": [["Cu", "2a", 0, 0, 0], ["V", "4e", 0.2517, 0.2173, 0.3206], ["P", "4e", 0.2535, 0.6225, 0.1209], ["O", "4e", 0.0584, 0.741, 0.6234], ["O", "4e", 0.2245, 0.1472, 0.1146], ["O", "4e", 0.2339, 0.0083, 0.7789], ["O", "4e", 0.2483, 0.5126, 0.9502], ["O", "4e", 0.4504, 0.7469, 0.1389]], "relaxed_in": "r²SCAN+U (U = 1 eV on V)", "starting_structure": "a guess, made by putting other elements into another crystal's structure, and relaxing or resizing it with learned potentials"}, "ground_state": {"method": "r²SCAN+U", "program": "our DFT code", "energy_above_hull_meV_per_atom": 0, "magnetic_order": "antiferromagnetic"}, "notes_on_the_results": {"notes": ["The remaining notes are on the crystal's structure and ground state.", "The crystal has moments on Cu, which has no U, and in our tests on such compounds the gap in r²SCAN+U was typically a third of HSE06's."]}, "run_times": {"this_property": ["Our DFT code, r²SCAN+U single point with Bader charges (60 atoms, 64 k-points, spin-polarised): 1.9 min on 16 vCPUs (AMD EPYC)."]}}